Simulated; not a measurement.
{"formula": "SrSnTa2O7", "space_group": "I-4m2", "property": "refractive index and optical absorption", "method": {"name": "r²SCAN by independent particles, moved to HSE06's gap, without excitons, local fields, phonons or spin–orbit coupling", "program": "dft", "known_error": "In our tests on 54 crystals with direct gaps over 1.2 eV, it missed the refractive index measured below the gap by 3% on average, while Abbe numbers were about a quarter too high, and absorption near the edge was often only half the measured."}, "notes": ["The onsets share the error of HSE06's gap. In our tests on 31 oxides and halides of Zn, Cd, Ga, In, Ge, Sn or Sb, HSE06's gap was nearly always narrower than the measured one, by 0.55 eV on average.", "Coordinates of k are in the reciprocal axes of the conventional cell."], "caution": "Some of these results are doubtful; see the notes after them.", "structure": {"cell": {"a": 3.952, "c": 20.946}, "sites": [["Sr", "2a", 0, 0, 0], ["Sn", "2c", 0, 0.5, 0.25], ["Ta", "4e", 0, 0, 0.4007], ["O", "2b", 0, 0, 0.5], ["O", "4e", 0, 0, 0.3099], ["O", "4f", 0, 0.5, 0.0915], ["O", "4f", 0, 0.5, 0.5879]], "relaxed_in": "r²SCAN", "starting_structure": "a calculated one from the Alexandria database"}, "values": {"refractive_index_at_long_wavelengths": 2.17, "electronic_permittivity": 4.73, "refractive_index_at_589_nm": 2.27, "refractive_index_at_589_nm_by_polarisation": {"across c": 2.25, "along c": 2.31}, "birefringence_at_long_wavelengths": 0.055, "birefringence_at_589_nm": 0.058, "abbe_number": null, "onset_of_direct_absorption_at_1_per_μm_eV": 3.37, "onset_above_band_gap_eV": 2.02, "onset_of_direct_absorption_at_10_per_μm_eV": 3.91, "direct_absorption_at_589_nm_per_μm": 0, "efficiency_of_an_ideal_solar_cell_0.5_μm_thick_by_direct_absorption_percent": 0.6}, "ground_state": {"method": "r²SCAN", "program": "dft", "energy_above_hull_meV_per_atom": 126, "magnetic_order": "none"}, "notes_on_the_results": {"notes": ["Every transition is moved up by 0.81 eV, which makes the least direct gap 3.06 eV, as in HSE06. The band gap in HSE06 is 1.35 eV, and without phonons nothing is absorbed between the two.", "The transition across r²SCAN's least direct gap, at the zone-boundary point k = (0, 0, 1), is forbidden or nearly so: its Kane energy 2|p|²/m is under 0.01 eV. The first transition at that point whose mean Kane energy is 1 eV or more lies 1.37 eV higher.", "Direct absorption that is under 1 per μm, but can still matter in a thick piece, begins at the least direct gap of 3.06 eV.", "Some polarisation reaches 1 per μm at 3.37 eV, and at 3.88 eV all of them do, a spread of 0.52 eV. By axis, it is first reached at 3.37 eV across c and 3.88 eV along c.", "Up to 10 eV, the mean ε₂, smoothed by 0.1 eV, has peaks of 4.0 at 4.6 eV and 6.9 at 6.7 eV.", "The mean index rises by 0.0817 from 656 to 486 nm, for an Abbe number of 15.6, which doesn't count, since with phonons the crystal would absorb some of that light across its indirect gap.", "Sunlight (AM1.5G) offers 34.7 mA/cm² above the band gap of 1.35 eV, of which a film 500 nm thick on a mirror, with no reflection at its front, absorbs 0.7 by direct transitions. With only the radiative loss of a perfect absorber with that gap, a film's efficiency would be 0.6%. With so indirect a gap a real film also absorbs with a phonon's help, as silicon does, and could be far more efficient.", "The remaining notes are on the crystal's structure and ground state.", "At its size, the gap in r²SCAN is typically 20 to 40% too narrow, by our tests, and can be under half the real one."]}, "run_times": {"this_property": ["HSE06 single point with band energies (11 atoms, 147 k-points, bands at 3 k-points): 16 s on 16 vCPUs (AMD EPYC).", "r²SCAN single point with independent-particle optics (11 atoms, 243 k-points, 96 bands, k·p interpolation between the k-points): 33 s on 4 vCPUs (AMD EPYC).", "r²SCAN single point with independent-particle optics (11 atoms, 243 k-points, 1 k-point for the optics, 32 empty bands): 12 s on 4 vCPUs (AMD EPYC).", "Together these used 7.3 vCPU-minutes."]}}